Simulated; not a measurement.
{"formula": "PbTe", "space_group": "Fm-3m", "property": "the optical frequencies, with the atoms that move in each", "method": {"name": "lattice dynamics at Γ, starting from the crystal as relaxed in rVV10", "program": "VASP 6.6.1", "run_in": "rVV10", "as_run": ["VASP calculated the vibrations at Γ from displacements in rVV10, for the relaxed crystal."], "in_general": "The harmonic frequencies at the zone centre of the primitive cell are calculated in the ground state's own method and magnetic order, for a metal or an insulator. They leave out the longitudinal shift, anharmonicity and the rest of the zone, so they can't show that a crystal is stable. Against 15 or more crystals' measurements, r²SCAN's and HSE06's highest frequency was typically 2 or 3% off, more if soft. Our DFT code gives the force constants, or VASP the forces on displaced atoms, from which our own scripts take them. The scripts impose the crystal's symmetry and the acoustic sum rule, and find the modes."}, "notes": ["VASP calculated the vibrations at Γ from displacements in rVV10, for the relaxed crystal."], "values": {"lowest_optical_vibration_at_Γ_in_cm⁻¹": 31, "highest_vibration_at_Γ_without_the_longitudinal_shift_in_cm⁻¹": 31}, "structure": {"cell": {"a": 6.608}, "sites": [["Pb", "4a", 0, 0, 0], ["Te", "4b", 0.5, 0.5, 0.5]], "relaxed_in": "rVV10", "starting_structure": "a measured one from the Crystallography Open Database"}, "notes_on_the_results": {"notes": ["Optical vibrations at Γ in cm⁻¹: 31 (×3). Its kinetic energy is 62% Te and 38% Pb. In a polar crystal these are the transverse frequencies.", "Each element's frequency in cm⁻¹, if one of its atoms moved in every primitive cell, all in step, with the other atoms held, as a root mean square over sites and directions: Pb 19 and Te 24. The root mean square of all the frequencies at Γ, with the three acoustic ones as zero, is 22 cm⁻¹."]}, "run_times": {"this_calculation": ["VASP, rVV10 forces in one displaced cell for Γ phonons, 4 runs (2 atoms): from 32 s (8×8×8 k-mesh) to 65 s (13×13×13 k-mesh) on 16 vCPUs (AMD EPYC), summing to 3.2 min."]}}